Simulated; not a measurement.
{"formula": "YBiTeO6", "space_group": "P-31c", "property": "Bader charges", "method": {"name": "r²SCAN, with Bader's analysis of the density", "program": "our DFT code", "known_error": "In our tests on over 100 crystals, our DFT code's and VASP's mean charges of an element differed by 0.01 e in the median, and by about 0.3 e at most, in perchlorates, where our DFT code's match a calculation with all the electrons."}, "notes": ["A Bader charge is not an oxidation state: in a salt it's usually smaller, and in an alloy it also counts how the atoms share the space.", "Our own script averages the atoms' charges, and gives any maximum of the density on a bond between two like atoms of a non-metal or metalloid to those atoms.", "The values leave out spin–orbit coupling.", "The remaining notes are on the crystal's structure and ground state.", "With spin–orbit coupling a gap in r²SCAN is usually too narrow, so it needn't be nearer the real one than the gap without."], "structure": {"cell": {"a": 5.591, "c": 9.497}, "sites": [["Y", "2c", "1/3", "2/3", 0.25], ["Bi", "2b", 0, 0, 0], ["Te", "2d", "2/3", "1/3", 0.25], ["O", "12i", 0.0435, 0.3811, 0.6365]], "relaxed_in": "r²SCAN", "starting_structure": "a calculated one from the Alexandria database"}, "values": {"mean_charges_e": {"Y": 2.27, "Bi": 2.08, "Te": 3.41, "O": -1.29}, "mean_basin_volumes_Å3": {"Y": 12.7, "Bi": 18.5, "Te": 8.6, "O": 14.8}}, "ground_state": {"method": "r²SCAN", "program": "our DFT code", "energy_above_hull_meV_per_atom": 94, "magnetic_order": "none"}, "notes_on_the_results": {"notes": ["The remaining notes are on the crystal's structure and ground state.", "Without spin–orbit coupling, a wide gap in r²SCAN of an oxide of Bi is typically within about 10% of the measured edge of absorption."]}, "run_times": {"this_property": ["Our DFT code, r²SCAN single point with Bader charges (18 atoms, 196 k-points): 18 s on 4 vCPUs (AMD EPYC)."]}}